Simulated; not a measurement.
{"step": "Ni(dmap)2* → Ni(CH3N(CH3)CHCH(CH3)O)(dmap)* + H*", "covered_by": "N(CH3)2*, 4 in the cell, or 2.6 a nm²", "abbreviations": {"dmap": "1-dimethylamino-2-propoxide, C5H12NO"}, "face": "NiSi(111)", "about": "Part of a network of reactions for the thermal atomic layer deposition of NiSi on itself. The slab was cut from the crystal at rev-vdW-DF2's lattice (a = 5.156, b = 3.364, c = 5.600 Å), and is 8.2 Å thick, with its lowest 57% of atoms held and Ni and Si outermost. In rev-vdW-DF2 it had the lowest surface energy, by only 1 to 3%, of 39 endings of 9 low-index faces that aren't polar, each in its smallest cell, at chemical potentials midway between those of the film's equilibria with its two neighbouring solids. In rev-vdW-DF2's tests of this slab with Cl, CO and an adatom, a finer k-mesh than the energies' moved an energy of adsorption by up to 0.01 eV (0.8%), a wider cell (where the site was the same) by 0.009 eV (0.7%), and more held layers by 0.03 eV (2.3%), where the percentages are of those energies' mean size.", "method": "Plane-wave PAW DFT in our DFT code. rev-vdW-DF2 made the structures and vibrations, from starts that learned potentials proposed, and r²SCAN+rVV10, optB88-vdW and RPBE are single points on those structures. optB88-vdW is close kin to rev-vdW-DF2, so their agreement shows little. RPBE has no dispersion, so it binds large fragments too weakly, to the slab and to each other. A star marks what is adsorbed. Energies are electronic, with no zero-point energy unless they say so. PET-MAD ran with D3 dispersion. The slab is Ni56Si64, with its lowest 68 atoms held, in a cell of 1.54 nm² by 27.5 Å, with a dipole correction. Its k-mesh is 2×2 shifted for structures and 3×3 shifted for energies, which are extrapolated from a Gaussian smearing of 0.2 eV. Each energy had a search for lower electronic states. rev-vdW-DF2's also tested for a magnet, and the other methods have spin only where it found one. In a bond or a structure the slab's atoms are marked (s) and the layer's (l), and z is from the slab's highest atom under the layer alone. Atoms count as bonded within 1.22 times the sum of their covalent radii plus 0.1 Å, and hollows of different stacking aren't told apart. Wavenumbers are with the slab held still, so by the reduced mass the stretch of a bond to one of its atoms is too low, by up to about half where that atom is much the lighter. The layer is held still too, so the stretch of a heavy atom's bond to one of its light atoms can be several times too low. The layer's copies are spectators, and whatever the equation names is added to them. Every structure has that same count, which stay whole on the slab but are arranged anew, and its energy is taken against the layer alone, as its own search arranged it, which needn't be the lowest way. What is added can squeeze the spectators into the rest of a small cell, which can cost more than on a wide face at this coverage. Only a metal atom that is added, bare or in a complex, may bond to spectators, and not if one of its ligands is their like. Any other bond to one counts as another species, and so as another step. Whether such a layer would form, or last at a process's temperature, isn't tested here. Each reactant and product is at its lowest found, in a cell of its own with the whole layer. But Ni(dmap)2* was sought by landing the free molecule, so a lower form may lie behind a barrier. A path may pass through such a form, and the values still count from the given one.", "the_layer_alone_in_rev-vdW-DF2": {"copies_by_their_bonds": {"N to 1 Si": 4}}, "search": "The learned potential PET-MAD began 18 scans and 40 guesses with the bonds half made, tried tops in 64 further arrangements of the spectators, and refined the lowest. A further search put DFT's top on the clean face among the spectators. Another search began from a low pose of Ni(dmap)2* that DFT had relaxed. DFT tried only the lowest few paths, and a lower one may exist. Moves between sites, of the spectators too, are taken to be faster than the step.", "known_errors": ["Against 15 barriers of small molecules on Ru, Rh, Ir and NiAl, derived from measurements (three are those of functionals that match molecular beams, one of them RPBE), the mean absolute error was 0.41 eV (46% of the mean size) in rev-vdW-DF2, 0.50 (55%) in r²SCAN+rVV10, 0.35 (39%) in optB88-vdW and 0.16 (18%) in RPBE. On average rev-vdW-DF2 put the 7 from the gas 0.56 eV (77%) too low, the 5 splittings on the surface 0.29 eV (31%) too low and the 3 recombinations 0.28 eV (22%) too high. In rev-vdW-DF2, 29 differences between them of over 0.2 eV (0.87 on average) were 58% off, and 86% had the right sign. So rev-vdW-DF2 missed our pass mark (0.2 eV and 25%, with differences under 50% off and 85% right in sign). RPBE met it. Trends between faces are barely tested. No measured case had a halogen, a precursor or a large ligand, or was on Mo or a silicide.", "In all 26 whole reactions that were checked against tabulated enthalpies (of metal halides, carbonyls and RuO₄), all four methods put the way from the gaseous precursor to the film too far uphill, by a mean 1.6 to 1.9 eV a molecule (47% to 57% of the mean size). Their spread doesn't show this error, and how it's shared among the steps is unknown.", "That check is of clean faces. Among spectators only two values were checked, water's binding among O on Ru and CO's barrier to burning among O on Rh (with 0.44 of a layer, against the measured 0.5), and the mean absolute error was 0.18 eV (20% of the mean size) in rev-vdW-DF2, 0.33 (37%) in r²SCAN+rVV10, 0.18 (21%) in optB88-vdW and 0.27 (30%) in RPBE. These are too few for a pass.", "A lower arrangement may exist. A fragment that is no step's reactant has seldom had such a start.", "Of 161 random states and tops on covered faces, a search twice as long from another seed found one lower by over 0.1 eV for 29 (18%), by 1.12 eV at most, and only a higher one for 25. It found one for 1 of the 2 that had none.", "In 14 random cases with no spin in the narrower cells, VASP's r²SCAN+rVV10 gave the saddles' heights over their two ends within 0.008 eV of this program's on average (1.0% of their mean size), and 0.04 eV at worst."], "outcome": "The top is a saddle that was converged on DFT's forces, with a negative curvature along its mode. DFT relaxations from its two sides gave the structures before and after it. Those could stop at 0.05 eV/Å, so either may be a shelf and no true minimum.", "top_above_the_reactants_eV": {"covered": {"rev-vdW-DF2": 2.11, "r²SCAN+rVV10": 2.19, "optB88-vdW": 2.13, "RPBE": 2.46, "range": "0.35 eV, 16% of their mean size (0.08 eV without RPBE)"}, "clean": {"rev-vdW-DF2": 2.13, "r²SCAN+rVV10": 2.24, "optB88-vdW": 2.23, "RPBE": 2.57}}, "top_above_the_free_molecule_eV": {"covered": {"rev-vdW-DF2": -0.47, "r²SCAN+rVV10": -0.65, "optB88-vdW": -0.81, "RPBE": 2.93, "range": "3.74 eV, 308% of their mean size (0.34 eV without RPBE)", "signs": "differ, but only by RPBE's"}, "clean": {"rev-vdW-DF2": -2.58, "r²SCAN+rVV10": -2.83, "optB88-vdW": -2.64, "RPBE": -0.16}}, "rise_of_the_top_from_the_clean_face_eV": {"rev-vdW-DF2": 2.11, "r²SCAN+rVV10": 2.17, "optB88-vdW": 1.83, "RPBE": 3.09, "range": "1.26 eV, 55% of their mean size (0.34 eV without RPBE)", "signs": "agree"}, "rates": {"about": "By transition-state theory, at kT/h over the highest in free energy of the top and the two sides, with no tunnelling, diffusion or count of equivalent paths. Where two fragments meet, a constant is per site, and is to be multiplied by both coverages. The adsorbate's atoms vibrate harmonically on a rigid slab, with imaginary modes and those under 50 cm⁻¹ raised to that, which understates the entropy of what is loosely bound. They leave out the layer's own vibrations and the entropy of its arrangements. The products apart have no energy here, so no rise to them is counted.", "°C": [200, 300, 400], "forward": {"rev-vdW-DF2_zero_point_change_to_the_top_eV": -0.22, "rev-vdW-DF2_prefactor_over_the_top_at_300_°C_per_s": "5.7e+12", "log10_rate_constant_per_s": {"rev-vdW-DF2": [-7.5, -3.9, -1.3], "r²SCAN+rVV10": [-8.3, -4.6, -1.9], "optB88-vdW": [-7.6, -4.0, -1.4], "RPBE": [-11.2, -7.0, -4.0], "range": [3.7, 3.1, 2.7], "range_without_RPBE": [0.8, 0.7, 0.6]}}, "from_the_gas": {"about": "Of an ideal gas that is trapped at every collision, and then either leaves or takes this step, on 15 sites a nm². It assumes a free way to where the path begins, which may be a ready hole in the layer, so the real chance may be orders of magnitude lower.", "collisions_per_site_and_s_at_10_Pa": [5000.0, 4500.0, 4200.0], "log10_chance_per_collision_if_the_way_in_is_free": {"rev-vdW-DF2": [0.0, -0.3, -0.7], "r²SCAN+rVV10": [0.0, 0.0, -0.1], "optB88-vdW": [0.0, 0.0, 0.0], "RPBE": [-35.1, -29.9, -26.1], "range": [35.1, 29.9, 26.1], "range_without_RPBE": [0.0, 0.3, 0.7]}}}, "in_rev-vdW-DF2": {"apart": {"Ni(dmap)2*": "Ni to 1 Ni and 3 Si; O to 1 Si (×2)"}, "along_the_path": {"before": {"eV_against_the_top_on_the_structures_mesh": -2.0, "parting_C28–H30_Å": 1.1, "bonded": "Ni to 2 Ni and 3 Si; O to 1 Si (×2)"}, "top": {"eV_against_the_top_on_the_structures_mesh": 0.0, "parting_C28–H30_Å": 2.05, "bonded": "Ni to 1 Ni and 3 Si; O to 1 Si (×2); H to 1 Ni and 1 Si"}, "after": {"eV_against_the_top_on_the_structures_mesh": -0.08, "parting_C28–H30_Å": 2.56, "bonded": "Ni to 1 Ni and 3 Si; O to 1 Si (×2); H to 1 Ni and 1 Si"}}, "at_the_top": {"bonds_to_the_slab_Å": {"Ni1–Si(s)": [2.14, 2.22, 2.5], "Ni1–Ni(s)": [2.65], "O8–Si(s)": [1.73], "O27–Si(s)": [1.68], "H30–Si(s)": [1.69], "H30–Ni(s)": [1.81]}, "own_bonds_Å": {"C2–C6": 1.52, "Ni1–O8": 2.17, "C6–O8": 1.45, "C6–C9": 1.53, "C9–N12": 1.45, "N12–C13": 1.45, "N12–C17": 1.46, "C21–C25": 1.54, "C25–O27": 1.44, "C25–C28": 1.5, "Ni1–N31": 2.16, "C28–N31": 1.42, "N31–C32": 1.49, "N31–C36": 1.48}, "bader_charge_e": -2.13, "bader_charges_e": {"Ni1": -0.13, "C2": 0.01, "C6": 0.46, "O8": -1.32, "C9": 0.35, "N12": -0.94, "C13": 0.34, "C17": 0.32, "C21": 0.03, "C25": 0.5, "O27": -1.32, "C28": 0.25, "N31": -0.98, "C32": 0.28, "C36": 0.28}, "work_function_eV": {"the_layer_alone": 3.89, "with_it": 3.3}, "wavenumbers_cm-1": "532i 52 63 83 91 98 102 114 122 140 149 156 161 173 184 213 216 228 244 256 258 269 273 287 294 310 326 330 351 376 390 404 412 442 466 470 497 516 582 627 646 718 827 831 851 869 890 921 926 979 994 1029 1033 1036 1042 1057 1075 1076 1087 1098 1111 1125 1138 1141 1160 1191 1244 1252 1258 1271 1292 1297 1324 1338 1349 1363 1368 1382 1389 1404 1411 1422 1424 1425 1427 1429 1431 1431 1433 1439 1443 1447 1452 1453 2748 2774 2798 2864 2890 2892 2910 2941 2943 2953 2962 2964 2998 3007 3009 3009 3012 3033 3040 3046 3051 3088 3124", "to_the_nearest_spectators_Å": ["H34–H(l) 2.05", "H3–H(l) 2.07", "H29–H(l) 2.12"], "structure_Å": "Ni1 0.00 0.00 0.86; C2 2.09 2.00 2.98; H3 2.69 2.62 3.67; H4 1.85 2.60 2.09; H5 1.16 1.75 3.50; C6 2.84 0.74 2.59; H7 3.77 1.01 2.05; O8 2.02 -0.02 1.66; C9 3.18 -0.10 3.82; H10 3.70 0.58 4.54; H11 2.23 -0.41 4.30; N12 3.96 -1.30 3.57; C13 3.98 -2.14 4.76; H14 2.95 -2.43 5.03; H15 4.44 -1.63 5.64; H16 4.55 -3.06 4.55; C17 5.33 -0.99 3.16; H18 5.89 -0.43 3.95; H19 5.33 -0.40 2.24; H20 5.87 -1.93 2.94; C21 -3.26 -2.64 3.73; H22 -3.35 -3.74 3.78; H23 -2.56 -2.32 4.51; H24 -4.25 -2.21 3.96; C25 -2.84 -2.22 2.32; H26 -1.87 -2.69 2.05; O27 -3.86 -2.75 1.46; C28 -2.72 -0.73 2.15; H29 -3.62 -0.14 2.27; H30 -3.05 -0.64 0.14; N31 -1.49 -0.07 2.42; C32 -0.66 -0.70 3.48; H33 -1.18 -0.63 4.45; H34 -0.46 -1.74 3.24; H35 0.29 -0.17 3.54; C36 -1.74 1.35 2.78; H37 -0.79 1.89 2.83; H38 -2.36 1.81 2.01; H39 -2.24 1.40 3.76; Ni(s) 0.69 0.19 -1.69; Si(s) -0.49 1.76 -0.39; Si(s) -0.87 -1.27 -0.63; Si(s) 2.32 -0.21 -0.03; Si(s) -3.56 -3.27 -0.11; Ni(s) -2.91 -1.45 -1.48; Si(s) -3.70 0.69 -0.68; H(l) 1.35 -2.62 2.83; H(l) 4.09 4.14 3.66; H(l) -4.35 1.58 3.27"}}, "notes": ["In RPBE the reactant lies above the free molecule at this structure, so barriers and rates from that state mean little there."], "doubts": ["The barrier to getting through the layer from the gas has no estimate here, and may be what limits this step."], "notes_on_the_results": {"doubts": ["In rev-vdW-DF2 1 of 6 starts of Ni(dmap)2* on the clean face didn't stay as they were. The lowest of those became Ni(dmap)* + dmap*, 0.53 eV above the given state, which may be short-lived."]}, "run_times": ["a search for a fragment's layers with the learned potential PET-MAD (228 atoms): 10,190 s on 16 vCPUs (Intel Xeon).", "anneals by molecular dynamics, and relaxations with a learned potential, and not DFT (156 atoms): 132 s on one shared H100.", "relaxations with a learned potential, and not DFT (156 atoms): 4 s on one shared H100.", "rev-vdW-DF2 relaxation of a slab in our DFT code, 5 runs (156 atoms): 321 to 1,833 s each on 16 vCPUs (AMD EPYC, Intel Xeon).", "rev-vdW-DF2 single point on a slab in our DFT code, with a search for lower electronic states, 3 runs (156 atoms): 68 to 807 s each on 16 vCPUs (AMD EPYC, Intel Xeon).", "a search for a fragment's poses with the learned potential PET-MAD (159 atoms): 4,550 s on 16 vCPUs (Intel Xeon).", "a search for a step's saddles with the learned potential PET-MAD, 4 runs (159 to 195 atoms): 1,361 to 6,044 s each on 16 vCPUs (AMD EPYC, Intel Xeon).", "a search for a fragment's poses among spectators with the learned potential PET-MAD (195 atoms): 3,868 s on 16 vCPUs (Intel Xeon).", "rev-vdW-DF2 search for a saddle and its ends in our DFT code, with the learned potential PET-MAD choosing the steps, 2 runs (195 atoms): 3,950 to 6,108 s each on 16 vCPUs (Intel Xeon).", "r²SCAN+rVV10 single point on a slab in our DFT code, with a search for lower electronic states, 2 runs (156 to 195 atoms): 366 to 1,080 s each on 16 vCPUs (Intel Xeon).", "optB88-vdW single point on a slab in our DFT code, with a search for lower electronic states, 2 runs (156 to 195 atoms): 122 to 215 s each on 16 vCPUs (Intel Xeon).", "RPBE single point on a slab in our DFT code, with a search for lower electronic states, 2 runs (156 to 195 atoms): 71 to 94 s each on 16 vCPUs (AMD EPYC, Intel Xeon).", "rev-vdW-DF2 single point on a slab in our DFT code, with a search for lower electronic states (195 atoms): 1,304 s on 32 vCPUs (Intel Xeon).", "rev-vdW-DF2 force constants of an adsorbate by finite differences in our DFT code, 7 runs (195 atoms): 1,832 to 5,009 s each on 16 vCPUs (AMD EPYC, Intel Xeon)."]}